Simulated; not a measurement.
{"formula": "Rb4YAc3Se8", "space_group": "R-3m", "property": "electric field gradients and quadrupole couplings", "method": {"name": "r²SCAN+rVV10", "program": "dft", "known_error": "In our tests on 74 crystals, 83 quadrupole couplings of various elements lay typically 10% from the measured ones, and within 25% four times in five, though small ones can be far off."}, "notes": ["The gradients are for atoms at rest. Vzz is the tensor's principal value of largest size. A coupling is the size of eQVzz/h, for the isotope's tabulated quadrupole moment Q (Stone, IAEA, INDC(NDS)-0833, 2021). A site's number counts its element's sites in the structure's order.", "We haven't compared a gradient at Ac with measurement, so the known error doesn't cover it.", "The values leave out spin–orbit coupling.", "The remaining notes are on the crystal's structure and ground state.", "The gap in r²SCAN+rVV10 is typically 20 to 30% too narrow, by our tests.", "With spin–orbit coupling a gap in r²SCAN+rVV10 is usually too narrow, so it needn't be nearer the real one than the gap without."], "values": {"sites": {"Rb1": {"Vzz_1e21_V_per_m2": -2.34, "asymmetry": 0.0, "Vzz_axis": "along c", "isotope": "87Rb", "quadrupole_coupling_size_MHz": 7.57, "highest_NQR_line_MHz": 3.78}, "Rb2": {"Vzz_1e21_V_per_m2": -3.73, "asymmetry": 0.31, "Vzz_axis": "at 45° to its shortest bond (to Se)", "isotope": "87Rb", "quadrupole_coupling_size_MHz": 12.0, "highest_NQR_line_MHz": 6.11}, "Y": {"Vzz_1e21_V_per_m2": 1.2, "asymmetry": 0.0}, "Ac": {"Vzz_1e21_V_per_m2": 12.8, "asymmetry": 0.36}, "Se1": {"Vzz_1e21_V_per_m2": 1.74, "asymmetry": 0.0}, "Se2": {"Vzz_1e21_V_per_m2": 4.83, "asymmetry": 0.22}}}, "structure": {"cell": {"a": 8.975, "c": 23.735}, "sites": [["Rb", "3a", 0, 0, 0], ["Rb", "9e", 0.5, 0, 0], ["Y", "3b", 0, 0, 0.5], ["Ac", "9d", 0.5, 0, 0.5], ["Se", "6c", 0, 0, 0.2381], ["Se", "18h", 0.1581, 0.8419, 0.5683]], "relaxed_in": "r²SCAN+rVV10", "starting_structure": "a calculated one from the Alexandria database"}, "ground_state": {"method": "r²SCAN+rVV10", "program": "dft", "energy_above_hull_meV_per_atom": 16, "magnetic_order": "none"}, "run_times": {"this_property": ["r²SCAN+rVV10 single point with electric field gradients (16 atoms, 108 k-points): 21 s on 16 vCPUs (Intel Xeon)."]}}